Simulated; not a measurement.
{"formula": "La3AlS6", "space_group": "Cmc2_1", "property": "Seebeck coefficient against doping and temperature", "of": {"carriers": "holes"}, "method": {"name": "Boltzmann equation at a constant relaxation time, on r²SCAN's bands with spin–orbit coupling and without rVV10", "program": "The DFT code and BoltzTraP2 26.3.1", "known_error": "In our only tests with gaps over 1 eV in r²SCAN, on three oxides and TiCoSb, whose gaps reach 2.2 eV, it fell short of all 14 measured coefficients, typically by a third."}, "notes": ["BoltzTraP2 interpolated the bands from 142 k-points that symmetry leaves distinct, and misses further points near the edges by about 2 meV.", "Each mass is that of one parabolic band with as many holes and the same conductivity or Seebeck coefficient.", "While one sign of carrier conducts, the coefficient depends on how the relaxation time changes with energy, and not on its length. The second set of values has scattering in proportion to the density of states, which in doped crystals missed measurements by more, nearly always falling short, and sometimes had the wrong sign.", "The highest power factor is sought among the dopings of 10¹⁷ to 10²¹ per cm³ that give the coefficient the carriers' own sign, and leave the Fermi level within 0.5 eV of the gap.", "Doping only moves the Fermi level in the static crystal's bands, which is crude at 10²¹ per cm³. Phonon drag and polarons are left out, and whether the crystal can be so doped or so heated isn't calculated.", "The remaining notes are on the crystal's structure and ground state.", "The gap in r²SCAN+rVV10 is typically 20 to 30% too narrow, by our tests."], "caution": "Some of these results are doubtful; see the notes after them.", "values": {"net_doping_per_cm3": [1e+18, 1e+19, 1e+20, 1e+21], "seebeck_coefficient_microvolt_per_K": {"300 K": [576, 379, 191, 40], "600 K": [656, 458, 262, 85], "900 K": [704, 505, 308, 124]}, "seebeck_coefficient_with_scattering_by_density_of_states_microvolt_per_K": {"300 K": [517, 321, 145, 19], "600 K": [614, 417, 224, 40], "900 K": [660, 462, 265, 71]}, "seebeck_coefficient_by_axis_microvolt_per_K": {"a": {"300 K": [537, 339, 145, 72], "600 K": [643, 446, 257, 191], "900 K": [762, 565, 374, 232]}, "b": {"300 K": [557, 359, 166, -16], "600 K": [620, 422, 225, 79], "900 K": [701, 504, 310, 177]}, "c": {"300 K": [582, 385, 198, 42], "600 K": [660, 462, 266, 79], "900 K": [699, 501, 303, 110]}}, "conductivity_over_relaxation_time_1e18_per_ohm_m_s": {"300 K": [0.022, 0.22, 2.1, 15], "600 K": [0.018, 0.18, 1.7, 13], "900 K": [0.014, 0.14, 1.3, 10]}, "conductivity_over_relaxation_time_by_axis_1e18_per_ohm_m_s": {"a": {"300 K": [0.0053, 0.052, 0.44, 1.2], "600 K": [0.0031, 0.031, 0.29, 2.1], "900 K": [0.0027, 0.027, 0.26, 2.5]}, "b": {"300 K": [0.0062, 0.062, 0.57, 1.6], "600 K": [0.0039, 0.039, 0.36, 1.7], "900 K": [0.0027, 0.027, 0.26, 1.8]}, "c": {"300 K": [0.054, 0.54, 5.2, 43], "600 K": [0.046, 0.46, 4.5, 35], "900 K": [0.036, 0.35, 3.5, 26]}}, "fermi_level_below_the_valence_band_top_eV": {"300 K": [-0.11, -0.05, 0.02, 0.17], "600 K": [-0.28, -0.16, -0.03, 0.15], "900 K": [-0.47, -0.29, -0.11, 0.11]}, "conductivity_mass_in_electron_masses": {"300 K": [1.3, 1.3, 1.4, 1.9], "600 K": [1.6, 1.6, 1.6, 2.2], "900 K": [2.1, 2.1, 2.1, 2.7]}, "seebeck_mass_in_electron_masses": {"300 K": [1.9, 1.9, 1.9, 1.4], "600 K": [1.8, 1.8, 1.7, 1.5], "900 K": [1.7, 1.7, 1.7, 1.6]}, "highest_power_factor_over_relaxation_time_1e10_W_per_m_K2_s": {"300 K": 7.9, "600 K": 14, "900 K": 18}, "doping_at_that_power_factor_per_cm3": {"300 K": 2e+20, "600 K": 3e+20, "900 K": 5e+20}, "seebeck_coefficient_at_that_power_factor_microvolt_per_K": {"300 K": 157, "600 K": 175, "900 K": 182}, "gap_of_these_bands_eV": 2.54}, "structure": {"cell": {"a": 11.137, "b": 13.865, "c": 6.699}, "sites": [["La", "4a", 0, 0.1043, 0], ["La", "8b", 0.1857, 0.3983, 0.07], ["Al", "4a", 0, 0.3037, 0.6166], ["S", "4a", 0, 0.2841, 0.2827], ["S", "4a", 0, 0.4567, 0.744], ["S", "8b", 0.1596, 0.2391, 0.7747], ["S", "8b", 0.1606, 0.0219, 0.2862]], "relaxed_in": "r²SCAN+rVV10", "starting_structure": "a calculated one from the Open Quantum Materials Database"}, "ground_state": {"method": "r²SCAN+rVV10", "program": "dft", "energy_above_hull_meV_per_atom": 18, "magnetic_order": "none"}, "notes_on_the_results": {"notes": ["The bands have a gap of 2.54 eV, against a gap of 2.55 eV without spin–orbit coupling. r²SCAN puts empty f bands too low and filled ones too high, so these results would be unreliable if the narrow f bands of La lay near a band edge, which this calculation doesn't tell.", "Within 0.3 eV of their top, the valence bands have maxima at the zone-boundary point k = (0, 1, 0) (one valley) and at the zone-boundary point k = (0, 1, 0) (one valley, 0.21 eV lower). Here k is in the reciprocal axes of the conventional cell. Valleys with a barrier of under 15 meV between them count as one.", "The values without an axis are for grains of all orientations side by side. It can conduct under 5% as well along a and along b as it does at best, so the coefficient there is of little use."]}, "run_times": {"this_property": ["r²SCAN single point (20 atoms, 16 k-points): 13 s on 4 vCPUs (AMD EPYC).", "r²SCAN single point (20 atoms, 90 k-points): 18 s on 16 vCPUs (AMD EPYC).", "r²SCAN single point with band energies, 2 runs (20 atoms, 16 k-points): 15 s (bands at 26 k-points) and 20 s (bands at 47 k-points) on 16 vCPUs (AMD EPYC).", "r²SCAN+SOC single point with band energies, 3 runs (20 atoms, 16 k-points): from 83 s (bands at 24 k-points) to 3.5 min (bands at 107 k-points) on 16 vCPUs (Intel Xeon), summing to 7.7 min.", "BoltzTraP2, band interpolation and Boltzmann transport (20 atoms, 56 bands, 142 irreducible k-points): 6 s on 4 vCPUs (AMD EPYC).", "BoltzTraP2, band interpolation and search for valleys (20 atoms, 56 bands, 142 irreducible k-points): 2 s on 4 vCPUs (AMD EPYC).", "Together these used 2.3 vCPU-hours."]}}